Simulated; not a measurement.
{"material": "amorphous Ca₄₀Si₃₈Al₂₂ oxide", "nominal_atomic_percent": {"Al": 8.84, "Ca": 16.06, "O": 59.84, "Si": 15.26}, "how_its_cells_were_made": "The learned potential PET-MAD-S 1.6 cooled 6 melts of about 99 atoms (starting temperature 3700 to 4200 K) at 82 to 91 K/ps, with its pressure corrected to DFT's, to 45% of their starting temperature, and then to 300 K in a few ps. VASP, in r²SCAN+rVV10 without spin, then relaxed each glass's atoms and volume at 0 K. Springs kept the hot anions from pairing. So fast a quench leaves more disorder than a real glass has, and the composition may really crystallise or unmix.", "cell": "Number 3 of 6. One cell's values scatter about the glass's.", "atoms_in_the_cell": {"Al": 8, "Ca": 16, "O": 60, "Si": 16}, "structure": {"method": "A learned potential's quench, last relaxed in r²SCAN+rVV10 by our DFT code.", "cubic_cell_side_angstrom": 11.056, "positions_angstrom": {"Al": [[1.53, 6.91, 2.42], [4.02, 6.5, 0.77], [4.96, 4.67, 6.6], [5.69, 10.7, 3.07], [5.25, 4.85, 9.48], [8.45, 5.67, 3.03], [3.22, 0.31, 0.69], [6.55, 2.17, 9.46]], "Ca": [[1.44, 8.36, 5.96], [3.03, 3.68, 0.83], [9.79, 6.15, 6.34], [5.54, 9.19, 0.51], [3.24, 2.26, 8.14], [2.73, 5.76, 4.53], [9.1, 3.81, 0.18], [7.55, 7.07, 8.89], [9.93, 0.1, 4.38], [5.96, 4.01, 3.86], [5.14, 7.57, 6.36], [6.73, 1.4, 6.4], [10.41, 7.01, 10.44], [2.24, 10.21, 3.48], [8.75, 0.33, 0.9], [0.32, 1.22, 9.67]], "O": [[7.08, 5.15, 2.07], [0.04, 4.93, 10.93], [4.18, 0.83, 6.71], [8.48, 7.35, 3.35], [6.65, 0.82, 2.14], [5.65, 9.77, 7.02], [3.18, 4.45, 7.05], [1.91, 10.12, 1.08], [0.81, 10.62, 5.5], [10.59, 3.5, 4.36], [10.47, 3.33, 9.04], [9.28, 10.99, 9.86], [2.54, 0.33, 9.91], [7.94, 2.85, 8.59], [6.59, 9.21, 2.69], [2.98, 5.87, 2.05], [9.16, 9.89, 2.52], [9.07, 5.41, 8.5], [5.81, 3.31, 5.99], [3.0, 7.08, 7.18], [8.52, 10.12, 7.28], [5.09, 3.03, 1.9], [10.12, 8.31, 6.02], [1.22, 1.53, 7.46], [1.95, 7.94, 3.73], [8.48, 1.94, 4.89], [1.04, 5.89, 6.14], [8.11, 9.53, 4.82], [1.0, 3.38, 2.26], [5.15, 3.15, 9.15], [9.64, 4.64, 2.22], [0.92, 7.65, 0.95], [5.56, 5.7, 7.94], [9.46, 3.73, 6.61], [6.68, 9.12, 9.53], [8.28, 4.71, 4.53], [1.84, 3.16, 9.9], [10.93, 10.52, 8.05], [5.71, 6.99, 0.89], [3.96, 5.33, 10.55], [10.51, 1.85, 0.77], [6.29, 0.61, 8.7], [1.79, 8.85, 9.79], [7.12, 2.21, 0.1], [4.85, 5.66, 5.11], [0.61, 5.73, 3.34], [6.74, 5.08, 10.43], [4.18, 10.59, 2.16], [9.52, 8.4, 9.0], [4.32, 9.72, 9.25], [0.46, 0.78, 3.02], [3.48, 8.13, 0.54], [2.2, 1.62, 1.21], [2.26, 10.07, 7.54], [1.23, 5.47, 8.68], [7.65, 7.58, 6.65], [4.81, 1.01, 0.16], [5.64, 0.09, 4.74], [8.38, 6.73, 0.34], [3.7, 9.44, 5.27]], "Si": [[5.81, 10.12, 8.62], [9.14, 3.84, 8.19], [8.11, 8.92, 3.26], [9.5, 9.97, 8.64], [8.6, 8.82, 6.23], [2.73, 10.01, 9.08], [6.98, 6.02, 0.68], [9.12, 3.38, 5.06], [2.14, 5.72, 7.33], [0.72, 4.26, 9.65], [1.03, 0.02, 7.01], [11.0, 4.32, 3.02], [1.99, 8.71, 0.35], [0.71, 1.79, 1.83], [5.85, 1.83, 1.13], [4.61, 10.59, 5.92]]}}, "density": {"method": "The volume that VASP's r²SCAN+rVV10 gave after the learned potential's quench.", "known_error": "It was 4% from the measured density (root mean square) in 45 oxide glasses and dense films.", "g_per_cm3": 2.78}, "thermal_conductivity": {"method": "Calculated by the harmonic theory of Allen and Feldman, in r²SCAN+rVV10 without spin, by our plane-wave PAW DFT code. That relaxed the cell's atoms again at its volume, to 0.003 eV/Å, and found its force constants by perturbation theory, at 500 eV and Γ. They were interpolated to 4×4×4 wavevectors, with the long-ranged forces of the Born charges. A mode's diffusivity sums its couplings to the others by the heat flux, and we gave that sum's delta function a Gaussian's standard deviation of 1.3 meV, which is four spacings of the lower half of the modes. The modes have Bose–Einstein statistics, and the structure is frozen at every temperature. Anharmonicity, the long free paths of sound waves, any electrons' heat and a film's interfaces are left out.", "known_error": "It usually reads low, and it failed its check on films. For about 55 bulk oxide glasses at room temperature, it gave a median 0.8 of the measured value, and 0.65 to 1.1 for eight in ten. About a quarter of those were measured as diffusivities, which we multiplied by our own heat capacities. For 19 oxide and nitride films the median was 0.8 too, but that range was 0.5 to 1.6, and it predicted the changes between one laboratory's films no better than assuming none. In–Zn and In–Ga–Zn oxides read 0.45 to 0.75, and no oxide of Hf or Zr could be checked. Other temperatures are nearly unchecked, and the cold values can be much lower still, as Si₃N₄'s was at 100 K.", "at_300_k_w_per_m_k": 0.875, "along_x_y_and_z_at_300_k_w_per_m_k": [0.814, 0.85, 0.96], "by_temperature_w_per_m_k": {"100 K": 0.477, "150 K": 0.644, "200 K": 0.751, "250 K": 0.823, "300 K": 0.875, "400 K": 0.942, "500 K": 0.982, "600 K": 1.01}}, "dielectric_response": {"method": "Perturbation theory in r²SCAN+rVV10 by our DFT code, on a shifted 2×2×2 mesh, with the ions' part from the harmonic modes at Γ. One soft mode can dominate that part in a cell.", "known_error": "These weren't themselves checked against measurements. In 356 oxide cells both constants were a median 2% above those of a method in VASP, whose static constant erred by about 25% against measured oxides. That one was 1.6 to 1.8 times too high for five of nine films with much La or Zr, and only 0.4 to 0.6 of the four highest measured constants, those of Nb₂O₅, SrTa₂O₆, LaLuO₃ and a bismuth borate.", "electronic_dielectric_constant": 2.66, "static_dielectric_constant": 8.41, "mean_born_charges_e": {"Al": 2.62, "Ca": 2.35, "O": -1.78, "Si": 3.03}}, "run_times": ["r²SCAN+rVV10 relaxation, perturbation theory with a field and Allen–Feldman sums in our DFT code (100 atoms): 463 s on 16 vCPUs (AMD EPYC)."]}